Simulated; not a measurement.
{"material": "Pnma SrRuO₃(010) on Pm-3m ScPd₃(100)", "family": "joints between two conductors", "design": {"substrate": "ScPd3", "film": "SrRuO3", "fit": 1}, "method": "One abrupt interface between two stoichiometric slabs in vacuum, at 0 K, with the film strained to the substrate. Indices are on the axes of each space group's standard setting. Each crystal was relaxed beforehand in r²SCAN+rVV10 in VASP. The learned potential PET-MAD ranked its faces and endings, and with D3 chose the arrangement, and but for magnetic metals and some other magnets set the film's thinning and inner displacements and each slab's far face, which DFT holds as they are. r²SCAN+rVV10 in our DFT code (PAW, 480 eV, dipole correction) relaxed up to 6 Å on each side of the interface, and the same atoms of each slab alone, for up to three pairs of endings. The values are those of the pair with the highest work of separation less the cost of its two cuts, which is the potential's less what the bare slabs gain in DFT.", "check_against_measurements": {"summary": "The works were compared with published values for 30 pairs. The 6 pairs of solid elements, whose values rest on estimated surface energies, were 0.27 J/m² off (root mean square), but the 24 of a metal on a carbide, nitride or boride, mostly measured as liquid drops and then raised by 28% (the median by which the solid metals' calculated surface energies exceed their liquids' measured surface tensions), were 1.3 J/m² too high on average, and their differences hardly beat predicting none (1.15 against 1.26 J/m²). The work functions of 41 faces, nearly all of elements, were 0.31 eV off, and 0.11 eV too low on average. Works between other compounds, and the distance, are unchecked. About a fifth of the library was added after this comparison: most of its magnets, ordered alloys and semimetals, every crystal of over 24 atoms, and those with Pr, Nd or a noble gas.", "properties": {"work of separation": {"bar": "missed, with an error in a change of 1.18 J/m², against a bar of 0.45 and 1.44 for predicting no change", "least_change_taken_as_resolved": "1.45 J/m²"}, "contact potential": {"bar": "missed, with an error in a change of 0.41 eV, against a bar of 0.30 and 0.82 for predicting no change", "least_change_taken_as_resolved": "0.45 eV"}}}, "warnings": ["Nothing tests how far the two crystals would react in time, or whether this interface could be grown. Other faces, endings or oxygen contents can give very different values."], "substrate": {"formula": "ScPd3", "space_group": "Pm-3m", "lattice_lengths_A": [3.966, 3.966, 3.966], "face": "(100)", "cells_in_the_ending": 1, "outer_planes_before_relaxing": "ScPd, Pd₂ at 2.0 Å", "on_the_relaxed_bare_face": "each element's outermost atom lies at a depth of 0.0 Å for Pd and 0.1 Å for Sc", "bare_work_function_eV": 4.14}, "film": {"formula": "SrRuO3", "space_group": "Pnma", "lattice_lengths_A": [5.531, 7.848, 5.568], "face": "(010)", "cells_in_the_ending": 1, "outer_planes_before_relaxing": "Ru₂O₂, O₂ at 0.5 Å, Sr₂O₂ at 2.2 Å", "on_the_relaxed_bare_face": "each element's outermost atom lies at a depth of 0.0 Å for O, 0.3 Å for Ru and 2.0 Å for Sr", "note": "The lattice lengths are the unstrained crystal's, and the bare levels the strained film's.", "bare_work_function_eV": 4.85}, "fit": "1 cell of SrRuO₃(010) on 2 of ScPd₃(100), with [001] along [011], in 31.5 Å² and 54 atoms; the film is strained by +1.4% and +0.7% in the plane and −1.2% along its normal", "values": {"work_of_separation_J_per_m2": 4.07, "shortest_distance_across_A": 2.05, "contact_potential_eV": 0.71}, "standard_errors": {}, "definitions": {"work_of_separation_J_per_m2": "The energy to part the interface into two relaxed slabs, with the film still strained.", "shortest_distance_across_A": "The shortest distance between an atom of the substrate and one of the film.", "contact_potential_eV": "The film's work function less the substrate's, on the bare faces that join."}, "search": ["the learned potential PET-MAD, with D3's dispersion, relaxed 32 placings of 4 pairs of endings, and has a work of separation of 4.26 J/m² for this one", "ScPd₃ ends, before relaxing and in one cell of its face, in ScPd, Pd₂ at 2.0 Å", "SrRuO₃ ends, before relaxing and in one cell of its face, in Ru₂O₂, O₂ at 0.5 Å, Sr₂O₂ at 2.2 Å", "in the search, ferromagnetic SrRuO₃ kept its bulk's structure throughout"], "other_endings": [], "bonding": "shortest distance across 2.05 Å (O–Sc, the film's atom first); contacts within 1.17 times their covalent radii and 0.7 Å of both atoms' shortest: O–Sc 19.1 per nm² at 2.05–2.28 Å, Ru–Pd 6.4 per nm² at 2.48 Å", "structure": {"cell_A": [[3.966, 3.966, 0.0], [-3.966, 3.966, 0.0], [0.0, 0.0, 35.84]], "symbols": "Pd Pd Sc Pd Pd Pd Sc Pd Pd Pd Sc Pd Pd Pd Sc Pd Pd Pd Sc Pd Pd Pd Sc Pd Sr Sr O O O O Ru Ru O O Sr Sr O O O O Ru Ru O O Sr Sr O O O O Ru Ru O O", "substrate_atoms": 24, "positions_from_the_learned_potential_A": [[-0.0, 1.98, 7.09], [-1.99, 3.97, 7.09], [0.0, 0.0, 8.95], [1.98, 1.98, 9.02], [-0.0, 1.98, 10.98], [-1.98, 3.97, 10.98], [-3.96, 3.97, 12.95], [-2.0, 5.93, 12.93], [-0.01, 2.01, 14.95], [-2.01, 3.98, 14.94], [-3.87, 4.04, 17.7], [2.06, 2.11, 16.61], [-0.0, 5.95, 7.09], [1.98, 3.97, 7.09], [0.0, 3.97, 8.95], [-1.98, 1.98, 9.02], [-0.0, 5.95, 10.98], [1.98, 3.97, 10.98], [-0.01, 3.95, 12.95], [-1.96, 2.0, 12.93], [-0.01, 5.94, 14.81], [1.99, 3.98, 14.81], [-0.06, 3.88, 17.7], [1.85, 5.88, 16.61], [-0.36, 0.37, 28.75], [-0.33, 4.36, 28.75], [-2.01, 2.48, 28.75], [1.52, 2.04, 28.75], [1.49, 4.26, 27.03], [-0.26, 6.47, 27.03], [1.72, 2.27, 26.81], [-2.24, 2.27, 26.81], [-2.01, 4.26, 26.59], [-0.26, 2.04, 26.59], [-0.16, 0.22, 24.87], [-0.18, 4.15, 24.87], [1.49, 6.03, 24.87], [1.93, 2.51, 24.87], [-0.26, 2.04, 23.16], [-2.01, 4.26, 23.16], [-2.24, 2.27, 22.93], [1.72, 2.27, 22.93], [-0.26, 6.47, 22.71], [1.49, 4.26, 22.71], [-0.36, 0.37, 20.99], [-0.33, 4.36, 20.99], [-2.01, 2.48, 20.99], [1.52, 2.04, 20.99], [1.49, 4.26, 19.28], [-0.26, 6.47, 19.28], [1.72, 2.27, 19.05], [-2.24, 2.27, 19.05], [-2.01, 4.26, 18.83], [-0.26, 2.04, 18.83]], "relaxed_positions_A": [[-0.0, 1.98, 7.09], [-1.99, 3.97, 7.09], [0.0, 0.0, 8.95], [1.98, 1.98, 9.02], [-0.0, 1.98, 10.98], [-1.98, 3.97, 10.98], [-3.95, 3.97, 12.92], [-2.0, 5.91, 12.92], [0.0, 2.0, 14.95], [-2.0, 3.97, 14.95], [-3.76, 4.13, 17.64], [2.11, 2.12, 16.6], [-0.0, 5.95, 7.09], [1.98, 3.97, 7.09], [0.0, 3.97, 8.95], [-1.98, 1.98, 9.02], [-0.0, 5.95, 10.98], [1.98, 3.97, 10.98], [-0.0, 3.95, 12.92], [-1.94, 2.0, 12.92], [0.0, 5.92, 14.77], [2.01, 3.96, 14.77], [-0.14, 3.77, 17.64], [1.84, 5.83, 16.6], [-0.38, 0.38, 28.86], [-0.35, 4.37, 28.86], [-2.02, 2.49, 28.86], [1.5, 2.05, 28.86], [1.48, 4.27, 27.15], [-0.28, 6.48, 27.15], [1.71, 2.29, 26.92], [-2.26, 2.29, 26.92], [-2.03, 4.27, 26.7], [-0.27, 2.06, 26.7], [-0.17, 0.23, 24.98], [-0.2, 4.17, 24.98], [1.47, 6.05, 24.98], [1.91, 2.52, 24.98], [-0.27, 2.09, 23.26], [-2.06, 4.27, 23.26], [-2.26, 2.28, 23.03], [1.72, 2.29, 23.03], [-0.27, 6.45, 22.79], [1.52, 4.26, 22.79], [-0.36, 0.42, 21.17], [-0.4, 4.35, 21.17], [-2.01, 2.46, 21.08], [1.54, 2.04, 21.08], [1.11, 4.24, 19.2], [-0.25, 6.84, 19.2], [1.79, 2.32, 19.05], [-2.3, 2.2, 19.05], [-1.79, 4.22, 18.77], [-0.23, 1.81, 18.78]], "largest_force_eV_per_A": 0.056}, "run_times": ["structure search with the learned potential PET-MAD and D3 (54 atoms): 119 s on 16 vCPUs (AMD EPYC).", "r²SCAN+rVV10 relaxation of a slab in our DFT code, 3 runs (24 to 54 atoms): 57 to 392 s each on 16 vCPUs (AMD EPYC).", "r²SCAN+rVV10 single point of a slab in our DFT code, 3 runs (24 to 54 atoms): 29 to 163 s each on 16 vCPUs (AMD EPYC, Intel Xeon)."]}